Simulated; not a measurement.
{"formula": "Mg6NiMnO8", "space_group": "P4/mmm", "property": "magnetic ground state among collinear orders", "method": {"name": "r²SCAN+U (U = 2.4 eV on Ni and 1.7 eV on Mn)", "program": "dft", "known_error": "On oxides and halides with a U in our tests, it told rightly whether a magnet has a net moment or is an antiferromagnet in 158 of 184, missed measured ordered moments by 0.3 μB on average, and gave an order to 10 of 11 that really have none. Its competing phases and elements may have used any of our builds. Put on one zero, their energies agreed within 0.13 meV per atom in nine of ten, but about one magnetic run in fifty ended in another state."}, "notes": ["The moments are spins alone, and a site's is that within a sphere whose radius is about 0.4 of its atom's shortest bond.", "A label such as O3 counts that element's sites, in the structure's order.", "In our tests on oxides, the gap in r²SCAN with a U missed measured ones by 0.5 eV on average, and was about as often too wide as too narrow."], "caution": "Some of these results are doubtful; see the notes after them.", "structure": {"cell": {"a": 4.243, "c": 8.473}, "sites": [["Mg", "1a", 0, 0, 0], ["Mg", "1c", 0.5, 0.5, 0], ["Mg", "4i", 0, 0.5, 0.249], ["Ni", "1b", 0, 0, 0.5], ["Mn", "1d", 0.5, 0.5, 0.5], ["O", "2e", 0, 0.5, 0.5], ["O", "2f", 0, 0.5, 0], ["O", "2g", 0, 0, 0.2501], ["O", "2h", 0.5, 0.5, 0.2419]], "relaxed_in": "r²SCAN+U (U = 2.4 eV on Ni and 1.7 eV on Mn)", "starting_structure": "a calculated one from the Materials Project"}, "values": {"magnetic_order": "antiferromagnetic", "kind_of_order_is_decided_in_this_method": true, "net_moment_μB_per_formula_unit": 0.0, "site_moments_μB": {"Ni": [1.67, -1.67], "Mn": [4.15, -4.15], "O3": [0.04, -0.04], "O4": [0.04, -0.04]}, "list_of_orders": [{"order": "the ground state's order (spins opposed in half of the Mn–Ni pairs at 3.00 Å, all of the Ni–Ni pairs at 4.24 Å, all of the Mn–Mn pairs at 4.24 Å and none of the Ni–Ni pairs at 8.47 Å)", "energy_meV_per_magnetic_atom": -61}, {"order": "spins opposed in half of the Mn–Ni pairs at 3.00 Å, all of the Ni–Ni pairs at 4.24 Å, all of the Mn–Mn pairs at 4.24 Å and all of the Ni–Ni pairs at 8.47 Å", "energy_meV_per_magnetic_atom": -61}, {"order": "spins opposed in half of the Mn–Ni pairs at 3.00 Å, half of the Ni–Ni pairs at 4.24 Å, half of the Mn–Mn pairs at 4.24 Å and all of the Ni–Ni pairs at 8.47 Å", "energy_meV_per_magnetic_atom": -30}, {"order": "parallel spins", "energy_meV_per_magnetic_atom": 0}, {"order": "Mn opposed to Ni (spins opposed in all of the Mn–Ni pairs at 3.00 Å, none of the Ni–Ni pairs at 4.24 Å, none of the Mn–Mn pairs at 4.24 Å and none of the Ni–Ni pairs at 8.47 Å)", "energy_meV_per_magnetic_atom": 11.2}]}, "ground_state": {"method": "r²SCAN+U", "program": "dft", "energy_above_hull_meV_per_atom": 20}, "notes_on_the_results": {"notes": ["By their coarse meshes of k-points, the list's energies can be several meV off.", "Another structure of this formula, one from the Materials Project in space group P4/mmm too but with its atoms arranged differently, lies 6 meV per atom below the crystal.", "The lowest calculated mixture of competing phases rests on the fitted energy of Ni, with which that metal's compounds are usually off by 0.1 eV for each of its atoms, and seldom by over 0.3. Alloys and other metal-rich compounds of Ni are left out in r²SCAN+U, and one of them might lower the mixture.", "Spins are opposed in half of the Mn–Ni pairs at 3.00 Å and in all of the Mn–Mn pairs at 4.24 Å. The spins form alternating (110) layers, 3.0 Å apart. The pairs that O bridges at over 140° are Mn–O–Mn at 4.24 Å (180°), all opposed; and Ni–O–Ni at 4.24 Å (180°), all opposed.", "This is the lowest state found from nine collinear starts. The list's distances and energies, per Ni or Mn atom, are from rougher runs with fewer k-points, on the structure relaxed from parallel spins. With the full k-points, and relaxed only where that promised a gain, this state lies 61 meV per Ni or Mn atom below parallel spins. Relaxing this order promised next to no gain, so its structure is the one to which the parallel start relaxed. The list leaves out further states, from −30 up."]}}